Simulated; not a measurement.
{"formula": "Sr6Y2Ga4O15", "space_group": "C2", "property": "electric field gradients and quadrupole couplings", "method": {"name": "r²SCAN", "program": "dft", "known_error": "In our tests on 74 crystals, 83 quadrupole couplings of various elements lay typically 10% from the measured ones, and within 25% four times in five, though small ones can be far off."}, "notes": ["The gradients are for atoms at rest. Vzz is the tensor's principal value of largest size. A coupling is the size of eQVzz/h, for the isotope's tabulated quadrupole moment Q (Stone, IAEA, INDC(NDS)-0833, 2021). A site's number counts its element's sites in the structure's order.", "The remaining notes are on the crystal's structure and ground state.", "The gap in r²SCAN is typically 20 to 30% too narrow, by our tests."], "caution": "Some of these results are doubtful; see the notes after them.", "structure": {"cell": {"a": 17.705, "b": 5.808, "c": 7.825, "beta": 90.61}, "sites": [["Sr", "2a", 0, 0, 0], ["Sr", "2b", 0, 0.9406, 0.5], ["Sr", "4c", 0.1581, 0.5839, 0.97], ["Sr", "4c", 0.1764, 0.562, 0.503], ["Y", "4c", 0.1569, 0.0553, 0.2458], ["Ga", "4c", 0.0124, 0.51, 0.2348], ["Ga", "4c", 0.1898, 0.0695, 0.7585], ["O", "2a", 0, 0.5402, 0], ["O", "4c", 0.0404, 0.2116, 0.2696], ["O", "4c", 0.0738, 0.6372, 0.6862], ["O", "4c", 0.0919, 0.718, 0.2659], ["O", "4c", 0.1356, 0.0378, 0.9558], ["O", "4c", 0.1631, 0.0563, 0.5302], ["O", "4c", 0.2331, 0.3515, 0.2222], ["O", "4c", 0.2378, 0.3517, 0.7705]], "relaxed_in": "r²SCAN", "starting_structure": "a guess, made by putting other elements into another crystal's structure, and relaxing or resizing it with learned potentials"}, "values": {"sites": {"Sr1": {"Vzz_1e21_V_per_m2": -9.12, "asymmetry": 0.13, "isotope": "87Sr", "quadrupole_coupling_size_MHz": 67.2, "highest_NQR_line_MHz": 11.2}, "Sr2": {"Vzz_1e21_V_per_m2": 4.85, "asymmetry": 0.4, "isotope": "87Sr", "quadrupole_coupling_size_MHz": 35.8, "highest_NQR_line_MHz": 5.88}, "Sr3": {"Vzz_1e21_V_per_m2": 7.89, "asymmetry": 0.6, "isotope": "87Sr", "quadrupole_coupling_size_MHz": 58.2, "highest_NQR_line_MHz": 9.41}, "Sr4": {"Vzz_1e21_V_per_m2": 11.0, "asymmetry": 0.29, "isotope": "87Sr", "quadrupole_coupling_size_MHz": 80.8, "highest_NQR_line_MHz": 13.4}, "Y": {"Vzz_1e21_V_per_m2": -5.49, "asymmetry": 0.24}, "Ga1": {"Vzz_1e21_V_per_m2": -6.78, "asymmetry": 0.83, "Vzz_axis": "at 24° to its shortest bond (to O)", "isotope": "69Ga", "quadrupole_coupling_size_MHz": 28.0, "highest_NQR_line_MHz": 15.5}, "Ga2": {"Vzz_1e21_V_per_m2": -5.84, "asymmetry": 0.55, "Vzz_axis": "at 21° to its shortest bond (to O)", "isotope": "69Ga", "quadrupole_coupling_size_MHz": 24.2, "highest_NQR_line_MHz": 12.7}, "O1": {"Vzz_1e21_V_per_m2": 6.57, "asymmetry": 0.04, "isotope": "17O", "quadrupole_coupling_size_MHz": 4.07, "highest_NQR_line_MHz": 1.22}, "O2": {"Vzz_1e21_V_per_m2": 5.77, "asymmetry": 0.1, "isotope": "17O", "quadrupole_coupling_size_MHz": 3.57, "highest_NQR_line_MHz": 1.07}, "O3": {"Vzz_1e21_V_per_m2": 5.86, "asymmetry": 0.15, "isotope": "17O", "quadrupole_coupling_size_MHz": 3.63, "highest_NQR_line_MHz": 1.08}, "O4": {"Vzz_1e21_V_per_m2": 4.98, "asymmetry": 0.11, "isotope": "17O", "quadrupole_coupling_size_MHz": 3.08, "highest_NQR_line_MHz": 0.922}, "O5": {"Vzz_1e21_V_per_m2": 6.05, "asymmetry": 0.45, "isotope": "17O", "quadrupole_coupling_size_MHz": 3.75, "highest_NQR_line_MHz": 1.08}, "O6": {"Vzz_1e21_V_per_m2": 4.96, "asymmetry": 0.1, "isotope": "17O", "quadrupole_coupling_size_MHz": 3.07, "highest_NQR_line_MHz": 0.919}, "O7": {"Vzz_1e21_V_per_m2": 3.73, "asymmetry": 0.09, "isotope": "17O", "quadrupole_coupling_size_MHz": 2.31, "highest_NQR_line_MHz": 0.691}, "O8": {"Vzz_1e21_V_per_m2": 3.75, "asymmetry": 0.17, "isotope": "17O", "quadrupole_coupling_size_MHz": 2.32, "highest_NQR_line_MHz": 0.692}}}, "ground_state": {"method": "r²SCAN", "program": "dft", "energy_above_hull_meV_per_atom": 0, "magnetic_order": "none"}, "notes_on_the_results": {"notes": ["By Löwdin's projections, Ga1's p orbital along the axis of Vzz holds 0.48 electrons, and the two across it 0.45 each on average; Ga2's p orbital along the axis of Vzz holds 0.47 electrons, and the two across it 0.44 each on average. These counts move charge from anions to cations, so they compare only between sites with like neighbours, and to about 0.03 electron. In our tests an imbalance of under 0.2 electron followed the gradient poorly.", "Where the asymmetry is near 1, Vzz's sign and axis say little."]}, "run_times": {"this_property": ["r²SCAN single point with electric field gradients (27 atoms, 120 k-points): 39 s on 16 vCPUs (AMD EPYC).", "r²SCAN single point (27 atoms, 120 k-points): 50 s on 16 vCPUs (AMD EPYC).", "Together these used 24 vCPU-minutes."]}}